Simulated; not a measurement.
{"formula": "Rb4Sc3PaSe8", "space_group": "R-3m", "property": "Bader charges", "method": {"name": "r²SCAN+rVV10, with Bader's analysis of the density", "program": "our DFT code", "known_error": "In our tests on over 100 crystals, our DFT code's and VASP's mean charges of an element differed by 0.01 e in the median, and by about 0.3 e at most, in perchlorates, where our DFT code's match a calculation with all the electrons."}, "notes": ["A Bader charge is not an oxidation state: in a salt it's usually smaller, and in an alloy it also counts how the atoms share the space.", "Our own script averages the atoms' charges, and gives any maximum of the density on a bond between two like atoms of a non-metal or metalloid to those atoms.", "Electrons between the atoms, as in an electride, count as an atom's unless the density has a maximum there.", "The values leave out spin–orbit coupling.", "The remaining notes are on the crystal's structure and ground state.", "Few compounds of Pa have been made, so a missing competing phase is likelier than usual.", "A partly filled 5f shell has several states in r²SCAN, and a calculation can end in one that is up to 0.1 eV per atom above the lowest, with another gap and another ranking of the magnetic orders.", "r²SCAN+rVV10 can give a metal moments that are too large, or that the real one lacks, and can choose the wrong order."], "caution": "The crystal's structure or ground state is in some doubt; see the notes after the results.", "structure": {"cell": {"a": 8.122, "c": 23.663}, "sites": [["Rb", "3a", 0, 0, 0], ["Rb", "9e", 0.5, 0, 0], ["Sc", "9d", 0.5, 0, 0.5], ["Pa", "3b", 0, 0, 0.5], ["Se", "6c", 0, 0, 0.229], ["Se", "18h", 0.1609, 0.8391, 0.102]], "relaxed_in": "r²SCAN+rVV10", "starting_structure": "a calculated one from the Alexandria database"}, "values": {"mean_charges_e": {"Rb": 0.77, "Sc": 1.78, "Pa": 2.04, "Se": -1.31}, "mean_basin_volumes_Å3": {"Rb": 27.4, "Sc": 11.4, "Pa": 21.7, "Se": 35.6}}, "ground_state": {"method": "r²SCAN+rVV10", "program": "our DFT code", "energy_above_hull_meV_per_atom": 20, "magnetic_order": "ferromagnetic", "kind_of_order_is_decided_in_this_method": false}, "notes_on_the_results": {"notes": ["The remaining notes are on the crystal's structure and ground state.", "The ground state's moments on protactinium are the spins alone, without the orbital moments that spin–orbit coupling brings. The real moments on protactinium, and their order, may be quite different, or they may vanish.", "The magnetic order is undecided, since an order that lay near or below parallel spins in rougher runs has no final run on this structure.", "The ground state's Fermi level lies about 0.6 eV above a gap of about 1.7 eV, with 2 electrons between them for every 16 atoms. r²SCAN puts the filled 5f levels of protactinium too high and the empty ones too low, which can close a gap, and then makes its magnetic order unreliable."]}, "run_times": {"this_property": ["Our DFT code, r²SCAN+rVV10 single point with Bader charges (32 atoms, 240 k-points, spin-polarised): 25 min on 16 vCPUs (Intel Xeon)."]}}